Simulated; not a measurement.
{"material": "amorphous SiO₂/largely crystalline HfO₂ with an oxide layer of 50% Ba and 50% Sr", "family": "dipole layers between amorphous silica and largely crystalline hafnia", "design": {"dopant": "Ba", "codopant": "Sr", "share": 50}, "added_cations_1e14_per_cm2": {"Ba": 3.63, "Sr": 3.63}, "method": "Learned potentials made this structure. NEP89 quenched the two films, and PET-MAD relaxed them, and then, with every mass set to 25 u, melted the middle of the stack at 5000 K, held it at 3200 K for 4.5 ps, cooled it to 1400 K in 9 ps and then to 100 K, and relaxed it. r²SCAN at 500 eV (PAW, Γ point, dipole correction) then relaxed it for up to 12 steps, towards 0.12 eV/Å. Atoms tagged 0 stayed where the potentials put them, and those tagged 2 moved as one body. The undoped stacks' and crystalline oxides' values were calculated beforehand in the DFT code, with the same PAW files. A threshold shift is the vacuum step of a blank, which is the same stack with a layer of HfO₂, less this stack's.", "check_against_measurements": "This method missed its check: for six elements, differences between mean shifts were 0.32 V off, where 0.25 was allowed and predicting no change gives 0.44. That supports a large change's direction, and not its size. The other quantities are unchecked. No measured shift was compared for Ba. Measured with Sr alone, in other stacks: the most negative of five caps of unknown dose (Kirsch et al., Applied Physics Letters, 2008), whose shifts were 0.25 to 0.6 V in size (Sivasubramani et al., VLSI Symposium 2007).", "limits": "There is no silicon channel, gate metal or fixed charge, and the layer was put at the interface by hand. The potentials have no explicit long-range electrostatics. PET-MAD's energies favour large dipoles more than r²SCAN's do, so it probably exaggerates differences between layers. The slab's free faces can set its gap. The melt's height is fixed by an assumed volume for each oxide, which the added thickness mostly repeats.", "note": "This is one small glass. Its step scatters from glass to glass by 0.6 to 1.2 V, depending on the layer, so only the mean of many is a prediction. A state's shares are as the DFT code divides it among the atoms, and another division would give other shares.", "zero_of_the_shifts": "The blank only adds HfO₂ to HfO₂, which should shift nothing, yet its vacuum step lies 0.26 ± 0.05 V from that of the stack with no layer, for an unknown cause. So the zero of these shifts is unsure by about that much, and those from the blank were mostly more negative than the measured ones.", "threshold_shift_of_all_cells_V": {"mean": -1.174, "standard_error": 0.09, "cells": 127, "mean_from_the_stack_with_no_layer": -0.912}, "r2SCAN": {"vacuum_step_hafnia_less_silica_eV": -0.655, "slab_gap_eV": 4.267, "highest_filled_state_shares": {"O": 0.93, "Si": 0.0, "Hf": 0.05, "Sr": 0.01, "Ba": 0.0}, "lowest_empty_state_shares": {"O": 0.39, "Si": 0.0, "Hf": 0.6, "Sr": 0.0, "Ba": 0.0}, "threshold_shift_V": -0.806, "largest_force_left_eV_per_angstrom": 0.1, "dopants": {"Ba": {"effective_coordination_number": 4.76, "oxygen_bond_angstrom": 2.667, "share_of_its_oxygens_on_Si": 0.57, "share_of_its_oxygens_on_Hf": 0.48}, "Sr": {"effective_coordination_number": 5.28, "oxygen_bond_angstrom": 2.514, "share_of_its_oxygens_on_Si": 0.32, "share_of_its_oxygens_on_Hf": 0.68}}, "Si_O_Si_bridges": 45, "oxygens_on_one_Si": 7, "O_O_bonds": 0}, "structure_from_the_learned_potentials": {"cell_angstrom": [10.5, 10.5, 29.0], "elements": "O Si O O O O O O O O O O O Si Si Si O O Si Si O O O O Si Si O Si Si O Si O Si O O O O Si O Si Si O O O Si O O O O O Si O O O O O O O Si O Si O Si O O Si Si Si Si O O O Hf O O Hf Hf O O O O O O O O O O O O Hf O O O Hf O Hf O O O O O O Hf O Hf O O Hf Hf Hf O O Hf O O O Hf Hf O O O O Hf O Hf Hf O Hf O Hf O Hf O O Hf Hf O O O Hf O O O Hf Sr O Ba O O O O O Ba Ba O O Sr Sr Ba Sr", "tags": "0110011100010000110011011111000110010011100000101001011000011110001100111112112222211121222111121121222111221121222211221121212211222112221112121111111111111111", "positions_angstrom": [[9.02, 7.674, 5.964], [8.517, 9.109, 11.61], [4.295, 3.326, 15.776], [6.569, 7.898, 8.574], [5.704, 0.952, 7.616], [3.413, 7.04, 10.655], [7.375, 9.79, 12.664], [2.582, 1.91, 9.383], [7.184, 9.766, 6.026], [5.627, 4.313, 5.398], [6.888, 3.154, 7.283], [1.316, 3.6, 11.143], [9.786, 10.264, 5.924], [10.114, 6.482, 6.302], [3.222, 9.884, 6.244], [6.782, 3.162, 5.655], [9.535, 5.175, 15.001], [9.225, 8.154, 12.864], [4.653, 4.762, 6.664], [9.652, 3.538, 5.939], [5.812, 6.196, 10.36], [1.303, 8.952, 12.625], [3.261, 10.345, 7.796], [5.85, 2.668, 9.658], [4.89, 7.148, 11.336], [2.431, 6.238, 9.662], [1.819, 9.997, 10.163], [0.264, 5.356, 13.974], [9.175, 4.836, 8.561], [6.327, 1.685, 5.164], [5.993, 0.391, 6.092], [7.59, 10.046, 10.264], [0.987, 10.198, 11.586], [0.166, 2.249, 5.797], [3.303, 5.57, 6.24], [10.033, 5.117, 12.45], [5.41, 5.811, 7.63], [2.508, 6.942, 6.656], [5.224, 8.751, 11.398], [5.424, 2.498, 11.222], [7.766, 8.787, 9.276], [2.224, 7.022, 8.249], [3.272, 8.268, 6.164], [9.987, 6.098, 7.894], [8.67, 9.215, 6.455], [1.891, 0.118, 5.623], [8.377, 7.838, 10.511], [4.352, 3.371, 7.5], [4.996, 10.084, 13.774], [10.084, 5.055, 5.492], [0.534, 0.724, 6.327], [9.654, 4.334, 10.025], [1.067, 7.062, 5.945], [1.162, 1.11, 12.264], [6.454, 3.266, 12.164], [8.748, 9.251, 8.076], [8.274, 3.358, 5.083], [9.363, 3.619, 7.522], [5.638, 2.512, 8.089], [2.888, 4.668, 9.455], [5.748, 9.986, 12.359], [0.768, 6.919, 14.076], [0.308, 4.868, 11.051], [4.597, 10.316, 5.524], [0.81, 0.624, 7.956], [6.348, 6.304, 8.83], [2.674, 3.252, 10.292], [0.123, 8.376, 13.66], [2.168, 0.381, 8.846], [7.698, 5.417, 8.825], [9.864, 10.048, 11.297], [1.01, 6.184, 10.465], [8.668, 3.393, 15.664], [5.471, 0.924, 11.616], [7.161, 8.638, 20.268], [1.944, 0.625, 23.484], [2.09, 9.92, 19.68], [8.857, 3.66, 18.043], [3.693, 7.024, 23.916], [3.693, 9.83, 23.857], [7.192, 9.832, 23.864], [7.195, 1.774, 23.915], [3.694, 4.581, 23.862], [5.784, 3.796, 18.076], [7.197, 3.373, 20.252], [3.71, 3.876, 20.145], [8.934, 4.628, 21.908], [2.291, 8.935, 17.878], [8.943, 7.349, 22.101], [8.943, 0.627, 23.487], [5.442, 9.876, 21.903], [6.813, 4.314, 15.052], [7.448, 1.938, 16.472], [5.392, 10.158, 19.726], [0.184, 9.104, 20.161], [1.944, 5.875, 23.489], [5.136, 6.42, 19.057], [7.449, 5.934, 19.746], [8.933, 9.876, 21.903], [8.608, 8.689, 18.035], [7.192, 4.583, 23.87], [5.443, 4.627, 21.908], [5.445, 0.626, 23.488], [1.428, 0.949, 18.549], [5.596, 4.73, 19.855], [3.715, 8.609, 20.176], [3.694, 1.772, 23.914], [0.195, 3.212, 22.389], [0.145, 2.373, 18.212], [1.764, 4.797, 19.734], [1.941, 4.623, 21.906], [5.587, 1.0, 18.177], [3.696, 8.461, 22.386], [1.945, 2.097, 22.097], [5.444, 7.348, 22.103], [1.941, 9.872, 21.901], [3.771, 7.6, 18.146], [8.97, 4.685, 19.814], [0.192, 9.831, 23.854], [0.195, 7.024, 23.914], [3.676, 0.662, 19.958], [0.116, 3.311, 20.231], [0.194, 8.46, 22.385], [9.093, 0.949, 18.486], [7.194, 3.217, 22.392], [8.79, 9.843, 19.75], [7.195, 7.025, 23.917], [3.695, 3.212, 22.388], [8.616, 2.336, 14.049], [7.206, 2.065, 18.51], [0.196, 1.772, 23.914], [8.942, 5.878, 23.492], [5.446, 2.099, 22.103], [10.474, 5.881, 19.543], [6.973, 7.443, 18.43], [5.445, 5.876, 23.492], [8.944, 2.1, 22.1], [0.193, 4.582, 23.86], [5.49, 8.823, 18.105], [5.424, 4.912, 16.376], [2.405, 6.319, 18.748], [1.944, 7.346, 22.099], [1.619, 3.738, 18.072], [7.193, 8.466, 22.389], [5.932, 2.031, 14.506], [1.521, 4.444, 14.109], [8.916, 1.968, 11.607], [6.947, 6.288, 16.882], [5.084, 6.575, 12.812], [3.887, 3.052, 11.353], [7.189, 0.66, 20.054], [0.066, 9.215, 15.01], [1.946, 2.157, 14.47], [3.509, 7.961, 14.299], [10.359, 2.244, 16.223], [4.141, 6.57, 16.384], [3.623, 2.298, 18.098], [7.293, 5.458, 12.968], [0.274, 7.254, 17.346], [8.952, 0.051, 16.096]]}, "structure_after_r2SCAN": {"cell_angstrom": [10.5, 10.5, 29.0], "elements": "O Si O O O O O O O O O O O Si Si Si O O Si Si O O O O Si Si O Si Si O Si O Si O O O O Si O Si Si O O O Si O O O O O Si O O O O O O O Si O Si O Si O O Si Si Si Si O O O Hf O O Hf Hf O O O O O O O O O O O O Hf O O O Hf O Hf O O O O O O Hf O Hf O O Hf Hf Hf O O Hf O O O Hf Hf O O O O Hf O Hf Hf O Hf O Hf O Hf O O Hf Hf O O O Hf O O O Hf Sr O Ba O O O O O Ba Ba O O Sr Sr Ba Sr", "tags": "0110011100010000110011011111000110010011100000101001011000011110001100111112112222211121222111121121222111221121222211221121212211222112221112121111111111111111", "positions_angstrom": [[9.02, 7.674, 5.964], [8.521, 9.044, 11.614], [4.256, 3.067, 15.603], [6.569, 7.898, 8.574], [5.704, 0.952, 7.616], [3.379, 7.0, 10.669], [7.331, 9.664, 12.64], [2.603, 1.892, 9.363], [7.184, 9.766, 6.026], [5.627, 4.313, 5.398], [6.888, 3.154, 7.283], [1.294, 3.53, 11.086], [9.786, 10.264, 5.924], [10.114, 6.482, 6.302], [3.222, 9.884, 6.244], [6.782, 3.162, 5.655], [9.612, 4.931, 15.01], [9.22, 8.078, 12.854], [4.653, 4.762, 6.664], [9.652, 3.538, 5.939], [5.775, 6.157, 10.33], [1.313, 8.8, 12.524], [3.261, 10.345, 7.796], [5.856, 2.637, 9.65], [4.873, 7.115, 11.308], [2.408, 6.214, 9.66], [1.811, 9.947, 10.117], [0.282, 5.167, 13.923], [9.175, 4.836, 8.561], [6.327, 1.685, 5.164], [5.993, 0.391, 6.092], [7.606, 10.046, 10.255], [0.999, 10.1, 11.554], [0.166, 2.249, 5.797], [3.303, 5.57, 6.24], [9.996, 4.996, 12.427], [5.41, 5.811, 7.63], [2.508, 6.942, 6.656], [5.222, 8.714, 11.264], [5.421, 2.468, 11.208], [7.764, 8.783, 9.276], [2.224, 7.022, 8.249], [3.272, 8.268, 6.164], [9.987, 6.098, 7.894], [8.67, 9.215, 6.455], [1.891, 0.118, 5.623], [8.371, 7.812, 10.487], [4.352, 3.371, 7.5], [4.928, 9.954, 13.676], [10.084, 5.055, 5.492], [0.534, 0.724, 6.327], [9.644, 4.298, 10.0], [1.067, 7.062, 5.945], [1.216, 1.001, 12.228], [6.457, 3.238, 12.124], [8.748, 9.251, 8.076], [8.274, 3.358, 5.083], [9.363, 3.619, 7.522], [5.638, 2.512, 8.089], [2.879, 4.65, 9.437], [5.717, 9.899, 12.284], [0.745, 6.746, 13.993], [0.295, 4.801, 11.036], [4.597, 10.316, 5.524], [0.81, 0.624, 7.956], [6.348, 6.304, 8.83], [2.676, 3.232, 10.274], [0.164, 8.225, 13.586], [2.168, 0.381, 8.846], [7.698, 5.417, 8.825], [9.869, 9.972, 11.298], [0.985, 6.129, 10.46], [8.664, 3.111, 15.536], [5.477, 0.89, 11.615], [7.122, 8.272, 20.05], [1.901, 0.237, 23.268], [2.053, 9.558, 19.476], [8.822, 3.31, 17.844], [3.65, 6.636, 23.7], [3.65, 9.443, 23.64], [7.149, 9.445, 23.648], [7.152, 1.386, 23.699], [3.651, 4.193, 23.646], [5.779, 3.437, 17.869], [7.162, 3.006, 20.043], [3.675, 3.507, 19.921], [8.891, 4.24, 21.692], [2.269, 8.604, 17.658], [8.899, 6.961, 21.884], [8.9, 0.239, 23.27], [5.399, 9.488, 21.687], [6.808, 4.032, 14.966], [7.445, 1.606, 16.267], [5.361, 9.796, 19.524], [0.145, 8.731, 19.928], [1.901, 5.488, 23.273], [5.106, 6.003, 18.754], [7.411, 5.569, 19.482], [8.89, 9.489, 21.686], [8.563, 8.355, 17.818], [7.148, 4.196, 23.654], [5.4, 4.24, 21.691], [5.402, 0.238, 23.272], [1.401, 0.597, 18.362], [5.568, 4.362, 19.648], [3.674, 8.231, 19.964], [3.65, 1.384, 23.698], [0.151, 2.824, 22.172], [0.117, 2.014, 18.03], [1.732, 4.425, 19.526], [1.898, 4.235, 21.69], [5.567, 0.638, 17.969], [3.652, 8.073, 22.169], [1.901, 1.709, 21.881], [5.401, 6.961, 21.887], [1.898, 9.484, 21.685], [3.72, 7.249, 17.968], [8.932, 4.331, 19.614], [0.148, 9.443, 23.638], [0.151, 6.636, 23.698], [3.644, 0.29, 19.754], [0.076, 2.942, 20.014], [0.151, 8.073, 22.168], [9.066, 0.595, 18.298], [7.151, 2.829, 22.175], [8.75, 9.481, 19.543], [7.152, 6.637, 23.701], [3.651, 2.825, 22.172], [8.628, 2.166, 13.859], [7.178, 1.702, 18.312], [0.152, 1.384, 23.697], [8.899, 5.49, 23.276], [5.403, 1.711, 21.886], [10.436, 5.51, 19.337], [6.932, 7.11, 18.203], [5.402, 5.489, 23.276], [8.901, 1.713, 21.884], [0.149, 4.194, 23.643], [5.439, 8.468, 17.907], [5.364, 4.639, 16.243], [2.359, 5.976, 18.587], [1.9, 6.958, 21.883], [1.6, 3.376, 17.859], [7.15, 8.078, 22.172], [5.925, 1.815, 14.358], [1.564, 4.289, 13.965], [8.903, 1.906, 11.463], [6.886, 6.075, 16.579], [5.096, 6.581, 12.791], [3.886, 3.016, 11.332], [7.153, 0.3, 19.858], [0.185, 9.044, 14.942], [1.975, 2.003, 14.454], [3.464, 7.87, 14.304], [10.328, 1.92, 16.046], [4.048, 6.266, 16.187], [3.599, 1.929, 17.916], [7.266, 5.374, 13.019], [0.247, 6.939, 17.177], [8.896, -0.292, 15.908]]}, "run_times": ["melt and quench of 2 cells with the learned potential PET-MAD, 64 runs (160 atoms): 2,020 to 5,320 s each on 4 vCPUs (AMD EPYC, Intel Xeon).", "r²SCAN relaxation, 127 runs (160 atoms): 115 to 1,219 s each on 16 vCPUs (AMD EPYC, Intel Xeon).", "HSE06 single point, 4 runs (160 atoms): 393 to 486 s each on 16 vCPUs (AMD EPYC)."]}